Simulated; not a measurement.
{"property": "capture of carriers at a defect's level", "host": "zinc-blende GaAs", "formula": "GaAs", "space_group": "F-43m", "defect": "Os on a site of Ga", "symbol": "Os_Ga", "level": "(+1/0)", "series": ["Capture at the levels of Os_Ga in zinc-blende GaAs", "Capture at the (+1/0) level of Os_Ga in zinc-blende GaAs, alone and with a neighbouring defect", "Capture at the (+1/0) level of defects on a site of Ga in zinc-blende GaAs", "Capture at the (+1/0) level of Os on a cation's site, in several hosts"], "method": "Every value is calculated by DFT, and not measured, in our plane-wave PAW DFT code. Each is under its method's name: the screened hybrid HSE06; DD-r²SCAN, which is r²SCAN with a share of 1/ε∞ = 0.086 of unscreened exact exchange; the middle-range hybrid HISS; or plain r²SCAN, whose gap is too narrow. The cell has 216 sites, on r²SCAN's lattice, with one mean-value k-point and smooth cutoffs centred on 330 eV (HSE06 and HISS) and 540 eV (DD-r²SCAN and r²SCAN). The defect's runs and the band edges take large frozen cores for As. Each charge's start came from a search of many sites, shapes and spins in r²SCAN and HSE06. HSE06 relaxed those starts. To find two states that a downhill path joins, one charge's structure is then given the other charge and relaxed. Each method relaxed both states at those spins, and followed each along the line through the minima, with closed shells kept unpolarised. Lower electronic states were searched for at both minima's structures, and not at the other points. The points take a looser SCF tolerance than the default, which moved a test's energy by under 0.2 meV. Where the carrier leaves its orbital on the defect, the difference of the two curves is extended as a straight line. Levels have Kumagai and Oba's correction (Phys. Rev. B 89, 195205), and count from that method's own band edges. The ions beyond the cell are added, as a second vibration that a point charge displaces, to the relaxation energies, Huang–Rhys factors, light, barriers and cross-sections. Cross-sections follow Alkauskas, Yan and Van de Walle (Phys. Rev. B 90, 075202), on each method's anharmonic curves. All take HSE06's electron–phonon coupling with the bands within 26 meV of the edge, uncorrected for the cell's charge, and a point charge's Sommerfeld factor at HSE06's harmonic mean mass. That analysis is by our own code. There is no spin–orbit coupling, dispersion term, vibrational entropy or narrowing of the gap by vibrations.", "lab_check": {"result": "This kind missed most of the marks that were set before it was compared with measurements. Only its levels passed. The figures are HSE06's, mostly for Si, Ge and GaN, and no gate oxide or silicon nitride was checked.", "levels": "Passed in HSE06 and DD-r²SCAN, and missed in the other two. 55 of 57 were found, and missed by 0.13 eV on average (10% of the gap), and by up to 0.67. DD-r²SCAN's missed by 0.13, HISS's by 0.18 and r²SCAN's by 0.28. Differences within a host missed by 0.14 eV, which is 90% of their mean size, though those over 0.2 eV had the right sign in 93% of pairs. The only three in oxides (Ga₂O₃ and ZnO) were all about 0.4 eV too shallow (34 to 71% of their depth). HSE06's gaps of GaN and AlN are 8% too narrow, and the other hybrids' 5 to 16% too wide. Oxides' gaps may be further off.", "relaxation_energies": "Missed. 20 were too large by 0.17 eV on average (53% of the measured mean), as an offset and not a factor, and the other hybrids' were larger still. In GaN about 0.07 eV of that comes from how the measured ones are defined. Changes within a host were good to 28%, and those over 0.1 eV had the right sign in 96% of pairs. Ten phonon energies were 37% too low, largely as they leave out the ions beyond the cell.", "light": "Missed. All 16 energies were too low, by 0.45 eV on average (17%; DD-r²SCAN's missed by 12% and HISS's by 11%) and by up to 1.3 in ZnO, though changes over 0.2 eV within a host all had the right sign. Ten widths in GaN were within 11% on average, but their order was unreliable.", "cross_sections": "Missed badly. 30 of 44 got a value. The 16 that release under three times their relaxation energy were off by a median factor of 10, and by up to 10⁵. The other 14 were off by a median factor of about 6,000, and by up to 10¹⁰ or more, nearly all too low, as were all 7 at attractive centres.", "barriers": "Missed. The cross-sections' own had a value for only 11, which missed by 0.02 eV on average, or as much as their size. Of the 16 classical barriers on the curves, 8 were under 0.1 eV, and the rest were 0.12 to 2.3 eV. So a high barrier or a small cross-section here doesn't show that the real capture is slow."}, "known_error": "A random sample, of 69 levels of 25 defects, was repeated in HSE06 in a cell about twice as large, at one k-point. In gaps over 2 eV the levels moved by 0.3% of the gap on average, the relaxation energies by 1.5% of their mean and the barriers by 5% of theirs. In narrower gaps those were 1.3%, 7% and 27%, the last mostly in a few cases. Cross-sections typically moved under twofold, but at worst by over 10⁵ (in Ge). By the later, fuller set of those repeats, about one in nine distances between the minima, and one in seven Huang–Rhys factors, moved by 10% or more. Searching 26 crossings in all coordinates changed their barriers by about 20% of their mean, and lowered 5 by over 0.1 eV. In a small cell, VASP's HSE06 repeated 172 sums of the two relaxation energies to 0.3% of their mean in the wider gaps, and to 0.5% in the narrower. In one more it ended in another electronic state, and was 55% higher. A barrier that rests on an extended curve is rough. Searching 47 defects again, with three times the random moves, found a state that was over 0.1 eV lower at 5 of their 154 stable charges (3%), all in oxides.", "definitions": "Q is the mass-weighted distance along the straight line from the higher charge's minimum (x = 0) to the lower's (x = 1). A charge's relaxation energy is its energy at the other's structure above its own minimum. Its phonon energy is from the cell's curvature along Q about that minimum, and its Huang–Rhys factor counts the phonons in its relaxation. A barrier on the curves is the least classical energy at which the two states meet, with the carrier at its band's edge. Tunnelling or a crossing off the line can make a real activation energy far lower, and a repulsive centre's field adds to it. Marcus's is (released − λ)²/4λ, for the mean relaxation energy λ, where the two are within twofold. A capture is inverted if it releases more than the final charge's relaxation energy. Light's energies are vertical ones, between the level and that band's edge. They're given where they lie in the gap and both charges keep the carrier on the defect, and don't show that it glows. A width is at half height, for a Gaussian. It takes one vibration along the line for all those in the cell, and so is narrower than they would give wherever soft and stiff ones both take part. A cross-section is for direct capture by many phonons alone, into one final structure, and is the coefficient over √(3kT/m), with the density-of-states mass. It leaves out capture through excited or hydrogen-like states, other vibrations, Auger capture and light, so a real one can be far larger. The carrier is taken to be in its band, though many oxides trap holes by themselves. A host's atom between the sites, with an empty site beside it, has sometimes just swung aside by about 1 Å, with its bonds whole. A small v is a vacancy.", "notes_with_values_in_HSE06_unless_they_name_another_method": ["Some of these results are doubtful; see the notes after them."], "band_gap_eV": {"HSE06": 1.35, "DD-r²SCAN": 1.35, "HISS": 1.72, "r²SCAN": 0.96}, "level_above_valence_band_eV": {"HSE06": 0.75, "DD-r²SCAN": 0.76, "HISS": 0.82, "r²SCAN": 0.6}, "distance_between_the_minima_u½Å": {"HSE06": 2.6, "DD-r²SCAN": 2.41, "HISS": 2.56, "r²SCAN": 2.33}, "longest_move_of_an_atom_Å": {"HSE06": 0.13, "DD-r²SCAN": 0.12, "HISS": 0.13, "r²SCAN": 0.11}, "part_of_each_relaxation_energy_from_ions_beyond_the_cell_eV": 0.01, "states": [{"charge": 1, "net_spin_μB": 0, "structure_in_HSE06": "One Os lies on a 4-fold site of Ga, with 4 As at 2.37 Å.", "relaxation_energy_eV": {"HSE06": 0.16, "DD-r²SCAN": 0.15, "HISS": 0.18, "r²SCAN": 0.13}, "phonon_energy_meV": {"HSE06": 13, "DD-r²SCAN": 14, "HISS": 14, "r²SCAN": 14}, "Huang_Rhys_factor": {"HSE06": 11.0, "DD-r²SCAN": 10.0, "HISS": 12.0, "r²SCAN": 9.2}}, {"charge": 0, "net_spin_μB": 1, "structure_in_HSE06": "One Os lies on a 4-fold site of Ga, with 4 As at 2.38 to 2.40 Å.", "relaxation_energy_eV": {"HSE06": 0.16, "DD-r²SCAN": 0.15, "HISS": 0.18, "r²SCAN": 0.13}, "phonon_energy_meV": {"HSE06": 14, "DD-r²SCAN": 14, "HISS": 15, "r²SCAN": 14}, "Huang_Rhys_factor": {"HSE06": 11.0, "DD-r²SCAN": 10.0, "HISS": 12.0, "r²SCAN": 9.1}}], "electron_capture": {"reaction": "Os_Ga(+1) + e⁻ → Os_Ga(0)", "centre": "attractive", "energy_released_eV": {"HSE06": 0.6, "DD-r²SCAN": 0.59, "HISS": 0.9, "r²SCAN": 0.36}, "barrier_rests_on_an_extended_curve_in": "HSE06, DD-r²SCAN, HISS and r²SCAN", "barrier_on_the_curves_eV": {"HSE06": 0.31, "DD-r²SCAN": 0.33, "HISS": 0.72, "r²SCAN": 0.1}, "Marcus's_barrier_eV": {"HSE06": 0.31, "DD-r²SCAN": 0.33, "HISS": 0.73, "r²SCAN": 0.09}, "emitted_light_eV": {"HSE06": 0.44, "DD-r²SCAN": 0.44, "HISS": 0.72, "r²SCAN": 0.22}, "its_width_at_0_K_eV": {"HSE06": 0.12, "DD-r²SCAN": 0.11, "HISS": 0.13, "r²SCAN": 0.11}, "absorbed_light_that_frees_the_carrier_eV": {"HSE06": 0.76, "DD-r²SCAN": 0.74, "HISS": 1.08, "r²SCAN": 0.49}, "doubts_on_the_cross_section": "In HSE06 the capture releases over three times its relaxation energy, where one vibration gives far too little, and other routes usually take over. An attractive centre often captures much faster through its hydrogen-like states.", "direct_multiphonon_cross_section_at_300_K_cm²": {"HSE06": 3e-19, "DD-r²SCAN": 1.9e-19, "HISS": 2.5e-24, "r²SCAN": 2e-16}, "its_range_among_the_hybrids_in_decades": 5.1, "in_HSE06": {"coupling_eV_per_u½Å": 0.0049, "coupling_taken_at": "Os_Ga(0)", "Sommerfeld_factor_at_300_K": 3.2, "coefficient_at_300_K_cm³_per_s": 1.4e-11, "cross_section_cm²": {"150 K": 2.6e-21, "450 K": 3.5e-18}, "its_activation_energy_near_300_K_eV": 0.17}}, "hole_capture": {"reaction": "Os_Ga(0) + h⁺ → Os_Ga(+1)", "centre": "neutral", "energy_released_eV": {"HSE06": 0.75, "DD-r²SCAN": 0.76, "HISS": 0.82, "r²SCAN": 0.6}, "barrier_on_the_curves_eV": {"HSE06": 0.66, "DD-r²SCAN": 0.75, "HISS": 0.68, "r²SCAN": 0.47}, "Marcus's_barrier_eV": {"HSE06": 0.54, "DD-r²SCAN": 0.62, "HISS": 0.56, "r²SCAN": 0.41}, "emitted_light_eV": {"HSE06": 0.59, "DD-r²SCAN": 0.61, "HISS": 0.64, "r²SCAN": 0.47}, "its_width_at_0_K_eV": {"HSE06": 0.12, "DD-r²SCAN": 0.11, "HISS": 0.13, "r²SCAN": 0.11}, "absorbed_light_that_frees_the_carrier_eV": {"HSE06": 0.91, "DD-r²SCAN": 0.91, "HISS": 1.0, "r²SCAN": 0.74}, "doubts_on_the_cross_section": "In HSE06 the capture releases over three times its relaxation energy, where one vibration gives far too little, and other routes usually take over.", "direct_multiphonon_cross_section_at_300_K_cm²": {"HSE06": 4.1e-22, "DD-r²SCAN": 6e-23, "HISS": 1.6e-22, "r²SCAN": 5.3e-20}, "its_range_among_the_hybrids_in_decades": 0.8, "in_HSE06": {"coupling_eV_per_u½Å": 0.012, "coupling_taken_at": "Os_Ga(+1)", "Sommerfeld_factor_at_300_K": 1.0, "coefficient_at_300_K_cm³_per_s": 6.3e-15, "cross_section_cm²": {"150 K": "under 1e-24", "450 K": 3.3e-20}, "its_activation_energy_near_300_K_eV": 0.29}}, "agreement_between_methods": {"the_level_lies": {"in the gap's upper half": "HSE06, DD-r²SCAN and r²SCAN", "in the gap's lower half": "HISS"}, "the_lower_barrier_on_the_curves_is": {"the electron's": "HSE06, DD-r²SCAN and r²SCAN", "neither, within 0.05 eV or both too high": "HISS"}, "the_electron's_capture_is": {"inverted": "HSE06, DD-r²SCAN, HISS and r²SCAN"}, "the_hole's_capture_is": {"inverted": "HSE06, DD-r²SCAN, HISS and r²SCAN"}, "range_of_λ_among_the_hybrids_as_percent_of_its_mean": 18}, "atoms_in_HSE06": {"orbital_that_takes_the_carrier": "By Löwdin's projections at x = 0.5 and one k-point, which can make like atoms differ, it has 37% on Os1 (mostly d) and 18% on As3 (mostly p), and 7% on the half of the atoms that is furthest from the defect.", "bonds_and_near_distances_that_change_most_Å_from_+1_to_0": ["Ga4–As3 2.505 → 2.462", "Ga5–As3 2.505 → 2.462", "Ga6–As3 2.504 → 2.463", "Ga3–As2 2.503 → 2.462", "As1–Ga1 2.503 → 2.463", "Ga2–As4 2.503 → 2.463"], "columns": "atom | place at x = 0, in Å from the defect's middle | move to x = 1, in Å | moments at x = 0 and 1, in μB | Bader charges likewise", "nearest_atoms": ["Os1 | 0.00 0.00 0.00 | -0.06 0.06 -0.05 | 0.00 0.52 | -0.01 -0.02", "As1 | 1.36 -1.36 -1.38 | 0.00 -0.01 0.07 | 0.00 0.03 | -0.54 -0.54", "As2 | -1.38 -1.36 1.36 | 0.07 -0.01 0.01 | 0.00 0.03 | -0.54 -0.54", "As3 | -1.37 1.37 -1.37 | -0.07 0.07 -0.07 | 0.00 0.08 | -0.54 -0.67", "As4 | 1.36 1.38 1.36 | 0.00 -0.07 0.01 | 0.00 0.03 | -0.54 -0.53", "Ga1 | 2.83 -2.83 0.02 | 0.01 -0.01 -0.01 | 0.00 0.03 | 0.80 0.79", "Ga2 | 2.83 -0.02 2.83 | 0.01 0.01 0.01 | 0.00 0.03 | 0.80 0.79", "Ga3 | 0.02 -2.83 2.83 | -0.01 -0.01 0.01 | 0.00 0.03 | 0.80 0.79", "Ga4 | 0.02 2.84 -2.84 | -0.04 0.02 -0.02 | 0.00 0.01 | 0.80 0.80", "Ga5 | -2.84 2.84 0.02 | -0.02 0.02 -0.04 | 0.00 0.01 | 0.80 0.80", "Ga6 | -2.84 -0.02 -2.84 | -0.02 0.04 -0.02 | 0.00 0.01 | 0.80 0.80"]}, "curves_in_HSE06": {"columns": "x | Q in u½Å | the cell's energy in eV above its own minimum, of Os_Ga(+1) | of Os_Ga(0). Brackets mark a point that the curve leaves out, as one charge's electrons are changing their state there or before it, and a dash one that wasn't obtained.", "points": ["-4.28 | -11.14 | 2.583 | –", "-3.11 | -8.11 | 1.393 | –", "-2.03 | -5.29 | 0.599 | –", "-0.98 | -2.56 | 0.140 | (0.407)", "0.00 | 0.00 | 0.000 | 0.145", "0.25 | 0.65 | 0.009 | 0.082", "0.50 | 1.30 | 0.036 | 0.037", "0.75 | 1.95 | 0.082 | 0.009", "1.00 | 2.60 | 0.145 | 0.000", "1.98 | 5.14 | 0.563 | 0.144", "2.98 | 7.77 | 1.280 | 0.605", "4.00 | 10.42 | 2.295 | 1.402", "5.08 | 13.22 | 3.676 | 2.597"]}, "host_crystal": {"primitive_cell_Å": ["2.8340 -2.8341 0.0000", "-2.8340 0.0000 -2.8340", "2.8340 2.8341 0.0000"], "supercell_matrix": [[3, 6, 3], [3, 0, 3], [3, 0, -3]], "nearest_image_Å": 17, "means_over_directions_in_r²SCAN": {"optical_permittivity": 11.67, "static_permittivity": 13.6, "mean_longitudinal_optical_phonon_meV": 36}, "masses_of_one_band_and_valley_in_HSE06": {"electron": {"density_of_states": 0.061, "harmonic_mean": 0.061}, "hole": {"density_of_states": 0.58, "harmonic_mean": 0.13}}}, "notes_on_the_results": {"notes_with_values_in_HSE06_unless_they_name_another_method": ["In this host bonds that should be equal can come out slightly unequal. "]}, "run_times": ["HSE06 relaxation and search for lower electronic states in our DFT code, 3 runs (216 atoms): 31 to 41 s each on one H100.", "HSE06 in our DFT code: both charges' relaxations, the points of both curves, and the searches for lower electronic states (216 atoms): 315 s on one H100.", "HSE06 relaxation of the perfect supercell, and band edges in the primitive cell, in our DFT code (216 atoms): 11 s on one H200.", "HSE06 electron–phonon couplings with the band edges in our DFT code (216 atoms): 222 s on one H100.", "DD-r²SCAN in our DFT code: both charges' relaxations, the points of both curves, and the searches for lower electronic states (216 atoms): 651 s on one H100.", "DD-r²SCAN relaxation of the perfect supercell, and band edges in the primitive cell, in our DFT code (216 atoms): 33 s on one H100.", "HISS in our DFT code: both charges' relaxations, the points of both curves, and the searches for lower electronic states (216 atoms): 427 s on one H100.", "HISS relaxation of the perfect supercell, and band edges in the primitive cell, in our DFT code (216 atoms): 22 s on one H200.", "r²SCAN in our DFT code: both charges' relaxations, the points of both curves, and the searches for lower electronic states (216 atoms): 3,823 s on 32 vCPUs (AMD EPYC 9755).", "r²SCAN relaxation of the perfect supercell, and band edges in the primitive cell, in our DFT code (216 atoms): 182 s on 32 vCPUs (Intel Xeon)."]}